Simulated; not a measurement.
{"formula": "Ba2MgB2S6", "space_group": "R-3m", "property": "Bader charges", "method": {"name": "r²SCAN, with Bader's analysis of the density", "program": "our DFT code", "known_error": "In our tests on over 100 crystals, our DFT code's and VASP's mean charges of an element differed by 0.01 e in the median, and by about 0.3 e at most, in perchlorates, where our DFT code's match a calculation with all the electrons."}, "notes": ["A Bader charge is not an oxidation state: in a salt it's usually smaller, and in an alloy it also counts how the atoms share the space.", "Our own script averages the atoms' charges, and gives any maximum of the density on a bond between two like atoms of a non-metal or metalloid to those atoms."], "values": {"mean_charges_e": {"Ba": 1.55, "Mg": 1.72, "B": 1.77, "S": -1.39}, "mean_basin_volumes_Å3": {"Ba": 27.3, "Mg": 5.8, "B": 4.3, "S": 29.9}}, "structure": {"cell": {"a": 6.543, "c": 20.086}, "sites": [["Ba", "6c", 0, 0, 0.2274], ["Mg", "3a", 0, 0, 0], ["B", "6c", 0, 0, 0.4139], ["S", "18h", 0.1603, 0.8397, 0.5828]], "relaxed_in": "r²SCAN", "starting_structure": "a calculated one from the Open Quantum Materials Database"}, "ground_state": {"method": "r²SCAN", "program": "our DFT code", "energy_above_hull_meV_per_atom": 73, "magnetic_order": "none"}, "notes_on_the_results": {"notes": ["The remaining notes are on the crystal's structure and ground state.", "At its size, the gap in r²SCAN is typically 20 to 40% too narrow, by our tests, and can be under half the real one."]}, "run_times": {"this_property": ["Our DFT code, r²SCAN single point with Bader charges (11 atoms, 196 k-points): 11 s on 4 vCPUs (AMD EPYC)."]}}